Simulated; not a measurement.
{"formula": "Sc2ZnIn5", "space_group": "Amm2", "property": "relaxed structure and formation energy", "method": {"name": "r²SCAN", "program": "dft", "known_error": "On alloys and other crystals with few anions or none in our tests, it missed measured formation enthalpies by 0.05 eV per atom and volumes by 1.5% on average. Its competing phases and elements may have used any of our builds. Put on one zero, their energies agreed within 0.13 meV per atom in nine of ten, but about one magnetic run in fifty ended in another state."}, "notes": ["A learned potential took the relaxation's first steps, and DFT finished it. No distortion of lower symmetry was looked for, except any that an order of spins or orbitals brings, so the crystal may be unstable against one.", "The hull is built from a list of measured and predicted phases of these elements, in the same method. Most of those were relaxed by a learned potential and then loosely by DFT, which in a few left the potential's cell as it was.", "In our tests the cohesive energies of 22 transition metals missed by 0.4 eV per atom on average, and a compound carries its elements' errors in proportion.", "The states at the Fermi level are averaged over about 0.1 eV.", "A label such as Sc1 counts that element's sites, in the structure's order.", "The formation energy is relative to hcp Sc (ferromagnetic in r²SCAN, unlike the real metal; the moments lower that metal by about 40 meV per Sc atom), hcp Zn and tetragonal In.", "Our list of phases has no other structure of this formula, so none was compared."], "structure": {"cell": {"a": 5.121, "b": 6.315, "c": 10.724}, "sites": [["Sc", "2a", 0, 0, 0], ["Sc", "2b", 0.5, 0, 0.3309], ["Zn", "2a", 0, 0, 0.4964], ["In", "2b", 0.5, 0, 0.832], ["In", "4d", 0, 0.2477, 0.7479], ["In", "4e", 0.5, 0.2398, 0.5789]], "relaxed_in": "r²SCAN", "before_relaxation": {"source": "a calculated one from the Open Quantum Materials Database", "space_group": "Amm2", "cell": {"a": 5.168, "b": 6.34, "c": 10.869}, "sites": [["Sc", "2a", 0, 0, 0], ["Sc", "2b", 0.5, 0, 0.3351], ["Zn", "2a", 0, 0, 0.4986], ["In", "2b", 0.5, 0, 0.8327], ["In", "4d", 0, 0.2499, 0.7494], ["In", "4e", 0.5, 0.2428, 0.5807]]}}, "values": {"formation_energy_eV_per_atom": -0.315, "energy_above_hull_meV_per_atom": 78, "cohesive_energy_eV_per_atom": 3.01, "band_gap_eV": 0.0, "states_at_fermi_level_per_eV_per_atom": 0.42, "unenhanced_sommerfeld_coefficient_mJ_per_K2_per_mol_of_atoms": 0.99, "density_g_per_cm3": 6.99, "volume_Å3_per_atom": 21.67, "magnetic_order": "none", "dimensions_of_bonding": 3, "is_polar": true, "nearest_neighbours_Å": {"In–In": 3.03, "Sc–In": 3.06, "Zn–In": 3.1}, "neighbours": {"Sc1": "10 In at 3.10 to 3.16 Å and 2 Zn at 3.16 Å [anticuboctahedron]", "Sc2": "10 In (2 at 3.06, 4 at 3.14 and 4 at 3.16 Å) and 2 Zn at 3.12 Å [anticuboctahedron]", "Zn": "8 In (4 at 3.10, 2 at 3.11 and 2 at 3.12 Å) and 4 Sc (2 at 3.12 and 2 at 3.16 Å) [anticuboctahedron]", "In1": "8 In (2 at 3.11, 2 at 3.12 and 4 at 3.13 Å) and 4 Sc (2 at 3.13 and 2 at 3.16 Å) [anticuboctahedron]", "In2": "4 Sc (1 at 3.10, 1 at 3.12 and 2 at 3.14 Å), 2 Zn at 3.11 and 3.12 Å and 6 In (3 at 3.13, 2 at 3.14 and 1 at 3.19 Å) [anticuboctahedron]", "In3": "6 In at 3.03 to 3.29 Å, 4 Sc (1 at 3.06 and 3 at 3.16 Å) and 2 Zn at 3.10 Å [anticuboctahedron]"}, "lowest_mixture_of_other_formulas": [{"formula": "ScIn3", "space_group": "Pm-3m", "share_of_atoms": 0.78, "formation_energy_eV_per_atom": -0.396, "structure_is_from": "the Materials Project"}, {"formula": "ScZnIn", "space_group": "P6_3mc", "share_of_atoms": 0.12, "formation_energy_eV_per_atom": -0.479, "structure_is_from": "OQMD"}, {"formula": "Sc3Zn17", "space_group": "Im-3", "share_of_atoms": 0.1, "formation_energy_eV_per_atom": -0.263, "structure_is_from": "the Materials Project"}], "energy_above_that_mixture_meV_per_atom": 78}, "notes_on_the_results": {"notes": ["No lower state came from starting with parallel or opposed spins."]}, "run_times": {"relaxation_and_ground_state": ["The learned potential PET-MAD, first guess at the structure, which DFT may not use (8 atoms): 18 s on 4 vCPUs (AMD EPYC).", "r²SCAN single point, 9 runs (8 atoms): from 13 s (192 k-points, light settings) to 42 s (504 k-points) on 4 vCPUs (AMD EPYC), summing to 3.8 min.", "r²SCAN single point, 4 runs (16 atoms, spin-polarised, light settings): from 11 s (96 k-points) to 24 s (126 k-points) on 16 vCPUs (AMD EPYC), summing to 64 s.", "r²SCAN relaxation, 2 runs (8 atoms, 5 steps): 10 s (216 k-points) and 14 s (504 k-points) on 16 vCPUs (AMD EPYC).", "r²SCAN single point with band energies (8 atoms, 256 k-points, bands at 220 k-points): 12 s on 16 vCPUs (AMD EPYC).", "Together these used 43 vCPU-minutes."]}}